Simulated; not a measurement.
{"formula": "Ni4Be3Si", "space_group": "R-3m", "property": "orbital make-up of the electronic states", "method": {"name": "r²SCAN, with Löwdin's projections of the states", "program": "our DFT code", "known_error": "In our tests on 61 crystals, our DFT code and VASP agreed within 0.05 eV on a centre and 1 point on a share nine times in ten, but another choice of orbitals often changes a share by 10 to 60% of itself, and typically moves a centre by 0.1 eV, or by 0.3 for an early metal's d and 0.7 for a metal's p."}, "notes": ["Our DFT code projects the states on free atoms' orbitals, made orthogonal by Löwdin's method, and our own script averages over energy, so counts and shares are approximate.", "A shell's centre is the mean energy of the middle 80% of its filled states, over all its element's atoms, and its marks are the means around their 10% and 90% points. Its count includes its share of the bonds, so a formally empty shell has one too.", "Energies are from the Fermi level, and states are counted down to −12 eV, or −17 for Si 3p. A shell may have gaps between its marks, so its centre is a mean and needn't be a level. Weight in a distant band can pull a mark far out, and the centre too.", "Densities of states are of both spins, and are converged to about 5%, except beside narrow peaks and in dips. Those at the Fermi level are averaged over about 0.1 eV, so beside a steep edge they take in its tail.", "The rest of the states lies in shells that aren't named, such as most elements' outer s, or in no orbital, as between the atoms. Most metals' empty p shells aren't projected on, so their neighbours' counts and shares take in part of that weight."], "values": {"filled_shells": {"Ni 3d": {"electrons_per_atom": 8.9, "centre_eV": -2.63, "lower_mark_eV": -4.6, "upper_mark_eV": -1.2}, "Si 3p": {"electrons_per_atom": 2.9, "centre_eV": -5.44, "lower_mark_eV": -8.2, "upper_mark_eV": -1.7}}, "states_at_the_fermi_level_per_eV_per_atom": 0.52, "mean_states_per_eV_per_atom_in_ranges_from_the_fermi_level": {"−1.5 to 0 eV": 0.44, "−0.3 to 0 eV": 0.65, "0 to 0.3 eV": 0.42, "0 to 1.5 eV": 0.31}, "shares_at_the_fermi_level_percent": {"Ni 3d": 67, "Si 3p": 8, "the rest": 25}, "states_at_the_fermi_level_per_eV_per_atom_of_its_element": {"Ni 3d": 0.7, "Si 3p": 0.33}}, "structure": {"cell": {"a": 3.744, "c": 18.34}, "sites": [["Ni", "6c", 0, 0, 0.1228], ["Ni", "6c", 0, 0, 0.3738], ["Be", "3a", 0, 0, 0], ["Be", "6c", 0, 0, 0.2516], ["Si", "3b", 0, 0, 0.5]], "relaxed_in": "r²SCAN", "starting_structure": "a calculated one from the Alexandria database"}, "ground_state": {"method": "r²SCAN", "program": "our DFT code", "energy_above_hull_meV_per_atom": 8, "magnetic_order": "none"}, "notes_on_the_results": {"notes": ["Within 1.5 eV of the Fermi level the density of states, per eV and atom and averaged over about 0.1 eV, is highest (1.14) at the lower end of that range. Within 1.5 eV of the Fermi level it is lowest (0.21) at the upper end of that range."]}, "run_times": {"this_property": ["Our DFT code, r²SCAN single point with density of states (8 atoms, 11×11×11 k-mesh, 21×21×21 k-mesh for the density of states): 28 s on 16 vCPUs (Intel Xeon)."]}}